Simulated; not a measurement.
{"formula": "NiMn2Ti3(PO4)6", "space_group": "R3", "property": "lattice thermal conductivity", "of": {"temperature_K": 300}, "method": {"name": "the phonons' Boltzmann equation with three-phonon, four-phonon and isotope scattering but none by spins, and wave-like tunnelling between branches, on forces from r²SCAN+U", "program": "The DFT code, phono3py 4.13 and FourPhonon 1.3, with our own scripts for the force constants", "known_error": "In our test of r²SCAN near 300 K on 44 crystals that are bonded in three dimensions, it lay typically 13% above single crystals' measured values and 50% above polycrystals', and one in ten was off by a factor of 2. None of those was a metal or a magnet, or held hydrogen."}, "notes": ["The crystal is taken as perfectly ordered, and any mixing of its elements on one kind of site, as in a solid solution, would usually lower the conductivity, and greatly if their masses differ widely.", "The conductivity is a mean over directions, for the perfect lattice as it is at 0 K, whether or not that survives to this temperature.", "The force constants were fitted to the forces in 92 randomly displaced supercells, with Born charges found by perturbation theory with PBEsol+U, on the crystal as relaxed in that, with a U of 3.9 eV on Mn and 6.2 eV on Ni.", "The forces are those of the ferromagnetic state that was calculated, at 0 K. Heat that the spins carry is left out, and so is their scattering of phonons. That scattering would lower the lattice's part, above all where the spins are disordered. In our test at 300 K, MnF₂, MnO and MnTe, and NiO and Fe₂O₃ with a U, came out at 0.7 to 1.4 times their measured conductivities, but Cr₂O₃ at 3.4 times.", "The strongest bonds set the cubic forces' share, which says little of a loosely held atom.", "The carriers' medians are weighted by the heat that each mode carries, and that of the free path needn't be the product of the other two. These medians follow whichever modes still carry the heat, so more scattering can raise them.", "Branches are counted from the lowest at each wavevector.", "The phonons' mesh has 225 wavevectors, and a listed mode's share of the heat is that of all its equivalent wavevectors together. The modes nearest Γ also stand for the longer waves that the mesh misses, so their shares, and those of the lowest frequencies, depend on the mesh.", "Tunnelling between branches is in the conductivity, and is left out of the shares of the heat and of the medians.", "An element's sites are numbered in the order in which the structure lists them.", "The heat capacity and the diffusivity too are the vibrations' alone.", "Wavevectors q are in the reciprocal axes of the conventional cell.", "The remaining notes are on the crystal's structure and ground state.", "In our tests on oxides, the gap in r²SCAN with a U missed measured ones by 0.5 eV on average, and was about as often too wide as too narrow.", "r²SCAN+U can choose the wrong magnetic order, or give one to a crystal that really has none."], "caution": "The crystal's structure or ground state is in some doubt; see the notes after the results.", "values": {"conductivity_W_per_m_K": 2.3, "conductivity_by_axis_W_per_m_K": {"a": 2.4, "b": 2.4, "c": 2.1}, "isotopically_pure_conductivity_W_per_m_K": 2.3, "conductivity_in_100_nm_grains_W_per_m_K": 1.8, "conductivity_by_axis_within_one_100_nm_grain_W_per_m_K": {"a": 1.9, "b": 1.9, "c": 1.7}, "frequency_below_which_heat_is_carried_in_100_nm_grains_cm-1": {"50%": 69, "90%": 194}, "percent_of_heat_by_the_lowest_three_branches_in_100_nm_grains": 71, "lattice_thermal_diffusivity_mm2_per_s": 1.1, "isochoric_heat_capacity_MJ_per_m3_K": 2.21, "heat_carriers": {"median_free_path_nm": 36, "median_speed_km_per_s": 3.8, "median_lifetime_ps": 7.4, "percent_of_heat_capacity_that_carries_half_the_heat": 0.27}, "frequency_below_which_heat_is_carried_cm-1": {"50%": 55, "90%": 166}, "percent_of_heat_by_frequency_cm-1": {"0 to 50": 48, "50 to 75": 28, "75 to 100": 5, "100 to 125": 2, "125 to 150": 4, "150 to 175": 5, "175 to 200": 2, "200 to 225": 1, "225 to 250": 1, "over 250": 5}, "percent_of_heat_by_branch": {"1": 20, "2": 39, "3": 20, "4": 1, "5": 0, "6": 0, "7 to 108": 19}, "modes_that_carry_the_most_heat": [{"branch": 2, "at": "q = (1/5, 0, 0)", "equivalent_wavevectors": 6, "frequency_cm-1": 39, "speed_km_per_s": 4.3, "lifetime_ps": 25, "percent_of_heat": 14.6}, {"branch": 3, "at": "q = (1/5, 0, 0)", "equivalent_wavevectors": 6, "frequency_cm-1": 69, "speed_km_per_s": 6.3, "lifetime_ps": 5.8, "percent_of_heat": 7.3}, {"branch": 2, "at": "q = (1/5, 0, 1/3)", "equivalent_wavevectors": 6, "frequency_cm-1": 45, "speed_km_per_s": 4.1, "lifetime_ps": 14, "percent_of_heat": 6.0}, {"branch": 2, "at": "q = (0, 1/5, 1/3)", "equivalent_wavevectors": 6, "frequency_cm-1": 43, "speed_km_per_s": 4.0, "lifetime_ps": 14, "percent_of_heat": 5.5}, {"branch": 3, "at": "q = (0, 0, 1/3)", "equivalent_wavevectors": 2, "frequency_cm-1": 42, "speed_km_per_s": 7.7, "lifetime_ps": 15, "percent_of_heat": 5.2}, {"branch": 1, "at": "q = (0, 1/5, 1/3)", "equivalent_wavevectors": 6, "frequency_cm-1": 43, "speed_km_per_s": 3.8, "lifetime_ps": 13, "percent_of_heat": 5.1}, {"branch": 1, "at": "q = (1/5, 0, 1/3)", "equivalent_wavevectors": 6, "frequency_cm-1": 44, "speed_km_per_s": 3.9, "lifetime_ps": 9.2, "percent_of_heat": 3.7}, {"branch": 1, "at": "q = (1/5, 0, 0)", "equivalent_wavevectors": 6, "frequency_cm-1": 35, "speed_km_per_s": 3.4, "lifetime_ps": 7.6, "percent_of_heat": 2.8}], "heat_capacity_weighted_anharmonic_linewidth_percent_of_frequency": 3.2, "cubic_forces_at_classical_thermal_displacements_percent_of_harmonic": 13, "four_phonon_percent_of_heat_carrying_phonons_scattering": 15, "tunnelling_percent_of_conductivity": 31}, "structure": {"cell": {"a": 8.566, "c": 20.934}, "sites": [["Ni", "3a", 0, 0, 0.0019], ["Mn", "3a", 0, 0, 0.1403], ["Mn", "3a", 0, 0, 0.6426], ["Ti", "3a", 0, 0, 0.2872], ["Ti", "3a", 0, 0, 0.4977], ["Ti", "3a", 0, 0, 0.7906], ["P", "9b", 0.0003, 0.2932, 0.8961], ["P", "9b", 0.0028, 0.7085, 0.3935], ["O", "9b", -0.0006, 0.1879, 0.8355], ["O", "9b", 0.0035, 0.8117, 0.3331], ["O", "9b", 0.0224, 0.8256, 0.4518], ["O", "9b", 0.0048, 0.1771, 0.5616], ["O", "9b", 0.0292, 0.8339, 0.069], ["O", "9b", 0.1362, 0.4587, 0.6231], ["O", "9b", 0.1736, 0.4804, 0.8888], ["O", "9b", 0.1709, 0.6868, 0.3884]], "relaxed_in": "r²SCAN+U (U = 2.4 eV on Ni, 1.7 eV on Mn and 1.4 eV on Ti)", "starting_structure": "a calculated one from the Materials Project"}, "ground_state": {"method": "r²SCAN+U", "program": "dft", "energy_above_hull_meV_per_atom": 12, "magnetic_order": "ferromagnetic", "kind_of_order_is_decided_in_this_method": false}, "notes_on_the_results": {"notes": ["The conductivity would be 13% higher without four-phonon scattering, and unchanged in the relaxation-time approximation.", "Our own correction for the longest sound waves, which phono3py's mesh samples poorly, gives 15% of the conductivity.", "The grains' walls are taken to scatter every phonon. The conductivity in grains includes 0.72 W/(m K) of tunnelling, which was calculated again with the walls' scattering added to the modes' widths. The values by axis within one grain include tunnelling.", "Tunnelling isn't calculated again for the mean values without four-phonon scattering and with one isotope of each element, but is held at 0.72 W/(m K).", "By the fitted force constants, the lowest optical mode at Γ is 91 cm⁻¹, with 80% of its kinetic energy on O (34% on O3 and 26% on O2); and the lowest mode of the waves that double the cell, at q = (1/2, 0, 1/2), is 62 cm⁻¹, with 49% of its kinetic energy on O (14% on O3), 23% on Mn (15% on Mn2) and 14% on P (11% on P2). A mode can be low because its atoms are heavy, so these shares needn't show which atom is held most loosely.", "A separate calculation of its harmonic spectrum, by frozen waves, found no imaginary mode at its own wavevectors.", "The remaining notes are on the crystal's structure and ground state.", "The magnetic order is undecided, since the lowest states are too close to rank with confidence."]}, "run_times": {"this_property": ["Drawing of randomly displaced supercells: 7 s on 4 vCPUs (Intel Xeon).", "r²SCAN+U single point, 96 runs (spin-polarised): from 12 s (108 atoms, 2 k-points) to 3.1 min (180 atoms, 4 k-points) on 16 vCPUs, summing to 85 min.", "PBEsol+U single point (36 atoms, 3×3×3 k-mesh, spin-polarised): 55 s on 4 vCPUs (Intel Xeon).", "PBEsol+U single point (36 atoms, 98 k-points, spin-polarised): 17 s on 16 vCPUs (AMD EPYC).", "PBEsol+U relaxation (36 atoms, 3×3×3 k-mesh, spin-polarised, 6 steps): 28 s on 16 vCPUs (Intel Xeon).", "PBEsol+U single point with band energies, 3 runs (36 atoms, 98 k-points, spin-polarised): from 17 s (bands at 3 k-points) to 28 s (bands at 43 k-points) on 16 vCPUs (AMD EPYC), summing to 63 s.", "PBEsol+U DFPT permittivity and Born charges with their ground state (36 atoms, 50 k-points, further k-points of its own for the field's response, spin-polarised): 63 s on 16 vCPUs (AMD EPYC).", "phono3py and FourPhonon, phonon Boltzmann transport with three-phonon scattering and randomly sampled four-phonon processes, after a fit of force constants to given forces (36 atoms, 225 three-phonon q-points): 23 min on 16 vCPUs (AMD EPYC).", "Together these used 30 vCPU-hours."]}}